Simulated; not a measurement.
{"step": "CH2NC(CH3)NCH* → CHNC(CH3)NCH* + H*", "face": "RuAl(110)", "about": "Part of a network of reactions for the thermal atomic layer deposition of RuAl on itself. The slab was cut from the crystal at rev-vdW-DF2's lattice (a = 2.993 Å), and is 6.3 Å thick, with its lowest 50% of atoms held and Al and Ru outermost. In rev-vdW-DF2 its surface energy is 42% above that of the lowest face that was tried, (100), at chemical potentials midway between those of the film's equilibria with its two neighbouring solids. In rev-vdW-DF2's tests of this slab with Cl, CO and an adatom, a finer k-mesh than the energies' moved an energy of adsorption by up to 0.007 eV (0.4%), a wider cell (where the site was the same) by 0.01 eV (0.6%), and more held layers by 0.05 eV (2.7%), where the percentages are of those energies' mean size. The clean slab has no moment in rev-vdW-DF2, but r²SCAN+rVV10 has a magnetic state that is 1 meV an atom lower, which isn't used.", "method": "Plane-wave PAW DFT in our DFT code. rev-vdW-DF2 made the structures and vibrations, from starts that learned potentials proposed, and r²SCAN+rVV10, optB88-vdW and RPBE are single points on those structures. optB88-vdW is close kin to rev-vdW-DF2, so their agreement shows little, and RPBE has no dispersion, so it binds large fragments too weakly. A star marks what is adsorbed. Each fragment is alone in its cell on a clean face, where a film that grows is crowded and rough. Energies are electronic, with no zero-point energy unless they say so. The slab is Al32Ru32, with its lowest 32 atoms held, in a cell of 1.01 nm² by 25 Å, with a dipole correction. Its k-mesh is 2×2 shifted for structures and 3×3 for energies, which are extrapolated from a Gaussian smearing of 0.2 eV. Each energy had a search for lower electronic states. rev-vdW-DF2's also tested for a magnet, and the other methods have spin only where it found one. Wavenumbers are with the slab held still, so by the reduced mass the stretch of a bond to one of its atoms is too low, by up to about half where that atom is much the lighter. Reactants and products are each at their lowest found, and apart, from runs that aren't among those timed here. Atoms count as bonded within 1.22 times the sum of their covalent radii plus 0.1 Å, and hollows of different stacking aren't told apart.", "search": "The learned potential PET-MAD began 18 scans and 40 guesses with the bonds half made, and refined the lowest, which it also tried at 24 other places. Another learned potential climbed from 32 copies of the lowest tops. DFT tried 2 of the lowest paths, and a lower one may exist. Moves between sites and conformers are taken to be faster than the step. One calculator jumped between all these structures, which is the likely cause of any warning on its trajectory's energy.", "known_errors": ["Against 15 barriers of small molecules on Ru, Rh, Ir and NiAl, derived from measurements (three are those of functionals that match molecular beams, one of them RPBE), the mean absolute error was 0.41 eV (46% of the mean size) in rev-vdW-DF2, 0.50 (55%) in r²SCAN+rVV10, 0.35 (39%) in optB88-vdW and 0.16 (18%) in RPBE. On average rev-vdW-DF2 put the 7 from the gas 0.56 eV (77%) too low, the 5 splittings on the surface 0.29 eV (31%) too low and the 3 recombinations 0.28 eV (22%) too high. In rev-vdW-DF2, 29 differences between them of over 0.2 eV (0.87 on average) were 58% off, and 86% had the right sign. So rev-vdW-DF2 missed our pass mark (0.2 eV and 25%, with differences under 50% off and 85% right in sign). RPBE met it. Trends between faces are barely tested. No measured case had a halogen, a precursor or a large ligand, or was on Mo or a silicide.", "A random 162 steps were searched again on PET-MAD alone, about three times as hard and from another seed. In rev-vdW-DF2 its top was over 0.1 eV lower (about 14% of a typical barrier) in 24, and that much higher in 11. Only 10 of the lower ones were converged saddles that lead to the products, and those were at most 0.5 eV lower.", "As a test of the program alone, VASP made r²SCAN+rVV10 single points on the same structures for 1099 steps of smaller fragments without spin. Its barriers differed from our DFT code's by a mean 0.004 eV (0.6% of their mean size), and by at most 0.03."], "outcome": "The top is a saddle that was converged on DFT's forces, with a negative curvature along its mode. DFT relaxations from its two sides gave the structures before and after it. Those could stop at 0.05 eV/Å, so either may be a shelf and no true minimum.", "top_above_the_reactants_eV": {"rev-vdW-DF2": 0.22, "r²SCAN+rVV10": 0.19, "optB88-vdW": 0.33, "RPBE": 0.24, "range": "0.14 eV, 57% of their mean size (0.14 eV without RPBE)"}, "reaction_energy_eV": {"rev-vdW-DF2": -0.32, "r²SCAN+rVV10": -0.45, "optB88-vdW": -0.21, "RPBE": -0.29, "range": "0.24 eV, 76% of their mean size (0.24 eV without RPBE)", "signs": "agree"}, "rates": {"about": "By transition-state theory, at kT/h over the highest in free energy of the top and the two sides, with no tunnelling, diffusion or count of equivalent paths. Where two fragments meet, a constant is per site, and is to be multiplied by both coverages. The adsorbate's atoms vibrate harmonically on a rigid slab, with imaginary modes and those under 50 cm⁻¹ raised to that, which understates the entropy of what is loosely bound.", "°C": [200, 300, 400], "forward": {"rev-vdW-DF2_zero_point_change_to_the_top_eV": -0.15, "rev-vdW-DF2_prefactor_over_the_top_at_300_°C_per_s": "1.0e+13", "log10_rate_constant_per_s": {"rev-vdW-DF2": [12.2, 12.4, 12.6], "r²SCAN+rVV10": [12.5, 12.6, 12.7], "optB88-vdW": [11.0, 11.4, 11.7], "RPBE": [12.0, 12.2, 12.4], "range": [1.5, 1.2, 1.0], "range_without_RPBE": [1.5, 1.2, 1.0]}}, "backward": {"rev-vdW-DF2_zero_point_change_to_the_top_eV": 0.0, "rev-vdW-DF2_prefactor_over_the_top_at_300_°C_per_s": "9.8e+12", "log10_rate_constant_per_s": {"rev-vdW-DF2": [7.3, 8.3, 9.0], "r²SCAN+rVV10": [6.1, 7.4, 8.2], "optB88-vdW": [7.2, 8.3, 9.0], "RPBE": [7.3, 8.3, 9.1], "range": [1.2, 0.9, 0.9], "range_without_RPBE": [1.2, 0.9, 0.8]}}}, "in_rev-vdW-DF2": {"apart": {"CH2NC(CH3)NCH*": "C to 2 Ru; N to 1 Al and 1 Ru (×2); C to 1 Ru", "CHNC(CH3)NCH*": "C to 2 Ru (×2); N to 1 Al and 1 Ru (×2)", "H*": "H to 2 Ru"}, "along_the_path": {"before": {"eV_against_the_top_on_the_structures_mesh": -0.13, "parting_C10–H12_Å": 1.17, "bonded": "C to 2 Ru (×2); N to 1 Al and 1 Ru (×2); H to 1 Ru"}, "top": {"eV_against_the_top_on_the_structures_mesh": 0.0, "parting_C10–H12_Å": 1.5, "bonded": "C to 2 Ru (×2); N to 1 Al and 1 Ru (×2); H to 1 Ru"}, "after": {"eV_against_the_top_on_the_structures_mesh": -0.59, "parting_C10–H12_Å": 2.98, "bonded": "C to 2 Ru (×2); N to 1 Al and 1 Ru (×2); H to 2 Ru"}}, "at_the_top": {"bonds_to_the_slab_Å": {"C1–Ru(s)": [2.06, 2.15], "N3–Ru(s)": [2.05], "N3–Al(s)": [2.43], "N9–Al(s)": [1.94], "N9–Ru(s)": [2.23], "C10–Ru(s)": [2.12, 2.13], "H12–Ru(s)": [1.69]}, "own_bonds_Å": {"C1–N3": 1.39, "N3–C4": 1.32, "C4–C5": 1.49, "C4–N9": 1.39, "N9–C10": 1.4}, "bader_charge_e": -1.34, "bader_charges_e": {"C1": 0.08, "N3": -1.33, "C4": 0.93, "C5": 0.04, "N9": -1.33, "C10": 0.12}, "work_function_eV": {"clean": 4.91, "with_it": 3.94}, "d_band_centre_of_the_bonded_atoms_when_clean_eV": -0.83, "largest_move_of_a_slab_atom_Å": 0.21, "wavenumbers_cm-1": "776i 86 120 159 205 258 290 312 341 351 454 491 529 548 581 642 703 791 886 942 997 1083 1131 1193 1212 1278 1353 1417 1423 1513 1769 2934 2942 2996 2998 3034", "structure_Å": "C1 0.00 0.00 1.64; H2 0.48 -0.47 2.51; N3 -0.21 1.37 1.72; C4 -0.93 2.33 2.26; C5 -1.79 2.17 3.46; H6 -2.74 2.71 3.34; H7 -2.02 1.10 3.62; H8 -1.28 2.55 4.36; N9 -0.80 3.52 1.55; C10 -1.45 4.75 1.66; H11 -2.03 4.94 2.58; H12 -0.43 5.85 1.75; Ru(s) 1.00 1.10 0.09; Ru(s) -0.79 -1.17 0.14; Al(s) -1.74 1.21 -0.15; Al(s) 0.29 3.59 -0.06; Ru(s) -2.47 3.74 0.08; Ru(s) -0.86 6.09 0.13"}}, "run_times": ["a search for a fragment's poses with the learned potential PET-MAD (76 atoms): 670 s on 16 vCPUs (Intel Xeon).", "a search for a step's saddles with the learned potential PET-MAD (76 atoms): 573 s on 16 vCPUs (Intel Xeon).", "rev-vdW-DF2 search for a saddle and its ends in our DFT code, with the learned potential PET-MAD choosing the steps (76 atoms): 323 s on 16 vCPUs (AMD EPYC).", "rev-vdW-DF2 relaxation of a slab in our DFT code (64 atoms): 22 s on 16 vCPUs (AMD EPYC).", "rev-vdW-DF2 single point on a slab in our DFT code, with a search for lower electronic states, 3 runs (64 to 76 atoms): 15 to 615 s each on 16 vCPUs (AMD EPYC, Intel Xeon).", "r²SCAN+rVV10 single point on a slab in our DFT code, with a search for lower electronic states, 2 runs (64 to 76 atoms): 144 to 202 s each on 16 vCPUs (AMD EPYC, Intel Xeon).", "optB88-vdW single point on a slab in our DFT code, with a search for lower electronic states, 2 runs (64 to 76 atoms): 29 to 93 s each on 16 vCPUs (AMD EPYC, Intel Xeon).", "RPBE single point on a slab in our DFT code, with a search for lower electronic states, 2 runs (64 to 76 atoms): 24 to 68 s each on 16 vCPUs (AMD EPYC, Intel Xeon).", "searches for saddles and their ends with a learned potential, and not DFT (76 atoms): 21 s on one shared H100.", "rev-vdW-DF2 force constants of an adsorbate by finite differences in our DFT code, 2 runs (76 atoms): 408 to 717 s each on 16 vCPUs (Intel Xeon)."]}